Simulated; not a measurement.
{"formula": "CsPdH3", "space_group": "P6_3/mmc", "property": "electric field gradients and quadrupole couplings", "method": {"name": "r²SCAN", "program": "our DFT code", "known_error": "In our tests on 74 crystals, 83 quadrupole couplings of various elements lay typically 10% from the measured ones, and within 25% four times in five, though small ones can be far off."}, "notes": ["The gradients are for atoms at rest. Vzz is the tensor's principal value of largest size. A coupling is the size of eQVzz/h, for the isotope's tabulated quadrupole moment Q (Stone, IAEA, INDC(NDS)-0833, 2021).", "The gradient at Pd is what is left of large parts that cancel. In our repeats of gradients over 0.3 × 10²¹ V/m² that passed our other checks, our DFT code's and VASP's sizes differed by over a quarter at 3 of 36 sites of Pd and 12 of 55 of Pt.", "Our tests had no ²H."], "caution": "Some of these results are doubtful; see the notes after them.", "values": {"sites": {"Cs": {"Vzz_1e21_V_per_m2": 9.0, "asymmetry": 0.0, "Vzz_axis": "along c", "isotope": "133Cs", "quadrupole_coupling_size_MHz": 0.746, "highest_NQR_line_MHz": 0.16}, "Pd": {"Vzz_1e21_V_per_m2": -8.78, "asymmetry": 0.0, "isotope": "105Pd", "quadrupole_coupling_size_MHz": 140, "highest_NQR_line_MHz": 42.0}, "H": {"Vzz_1e21_V_per_m2": -0.41, "asymmetry": 0.37, "isotope": "2H", "quadrupole_coupling_size_MHz": 0.029, "highest_NQR_line_MHz": 0.024}}}, "structure": {"cell": {"a": 6.314, "c": 5.259}, "sites": [["Cs", "2c", "1/3", "2/3", 0.25], ["Pd", "2a", 0, 0, 0], ["H", "6h", 0.8872, 0.7744, 0.25]], "relaxed_in": "r²SCAN", "starting_structure": "a calculated one, made by putting other elements into a structure from the Materials Project or the Crystallography Open Database and relaxing it with the learned potential PET-OMat"}, "ground_state": {"method": "r²SCAN", "program": "our DFT code", "energy_above_hull_meV_per_atom": 34, "magnetic_order": "none"}, "notes_on_the_results": {"notes": ["At Pd and H, a coarser mesh of k-points may change the gradient by up to a quarter, or by 0.04 × 10²¹ V/m² where it is small.", "The remaining notes are on the crystal's structure and ground state.", "The ground state's bands, in r²SCAN, touch or overlap only slightly, and that functional can close a real gap."]}, "run_times": {"this_property": ["Our DFT code, r²SCAN single point with electric field gradients (10 atoms, 2,704 k-points): 11 s on 16 vCPUs (Intel Xeon).", "Our DFT code, r²SCAN single point with electric field gradients (10 atoms, 1,200 k-points): 20 s on 4 vCPUs (Intel Xeon).", "Together these used 4.3 vCPU-minutes."]}}